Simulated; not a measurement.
{"formula": "Sc2HfZr", "space_group": "R3m", "property": "magnetic ground state among collinear orders", "method": {"name": "r²SCAN", "program": "dft", "known_error": "On metals with no moment on V to Ni or in an f shell in our tests, it told rightly whether a magnet has a net moment or is an antiferromagnet in 4 of 7, gave moments to 7 of 18 that have no magnetic order, and made weak magnets' moments several times too large. Its competing phases and elements may have used any of our builds. Put on one zero, their energies agreed within 0.13 meV per atom in nine of ten, but about one magnetic run in fifty ended in another state."}, "notes": ["The moments are spins alone, and a site's is that within a sphere whose radius is about 0.4 of its atom's shortest bond.", "A label such as Sc1 counts that element's sites, in the structure's order.", "The values with spin–orbit coupling rest on a further run, with no atom moved and the spins started along c. All the others leave it out.", "The polarisation is averaged over about 0.1 eV."], "caution": "Some of these results are doubtful; see the notes after them.", "structure": {"cell": {"a": 3.23, "c": 31.332}, "sites": [["Sc", "3a", 0, 0, 0], ["Sc", "3a", 0, 0, 0.1682], ["Hf", "3a", 0, 0, 0.5835], ["Zr", "3a", 0, 0, 0.4187]], "relaxed_in": "r²SCAN", "starting_structure": "a calculated one from the Alexandria database"}, "values": {"magnetic_order": "ferromagnetic", "kind_of_order_is_decided_in_this_method": false, "net_moment_μB_per_formula_unit": 0.68, "magnetisation_T": 0.084, "site_moments_μB": {"Sc1": 0.2, "Hf": 0.14, "Zr": 0.09}, "spin_polarisation_at_fermi_level_percent": 13, "with_spin_orbit": {"sizes_of_spin_moments_μB": {"Sc": {"from": 0.01, "to": 0.2}}, "net_spin_moment_μB_per_formula_unit": 0.66}, "without_it_on_the_same_k_points": {"sizes_of_spin_moments_μB": {"Sc": {"from": 0.02, "to": 0.2}}, "net_spin_moment_μB_per_formula_unit": 0.67}, "list_of_orders": [{"order": "spins opposed in all of the Sc1–Sc1 pairs at 10.61 Å", "energy_meV_per_magnetic_atom": -0.1}, {"order": "parallel spins", "energy_meV_per_magnetic_atom": 0}, {"order": "no moments", "energy_meV_per_magnetic_atom": 7.1}]}, "ground_state": {"method": "r²SCAN", "program": "dft", "energy_above_hull_meV_per_atom": 80}, "notes_on_the_results": {"notes": ["By their coarse meshes of k-points, the list's energies can be several meV off.", "The magnetic order is undecided, since the lowest states are too close to rank with confidence. One of them has opposed spins and no net moment, and the values are for another. DFT often gives a metal weak moments that the real one lacks, so this one's may not be real.", "This is the lowest state found from five collinear starts. The list's distances and energies, per magnetic atom, are from rougher runs with fewer k-points, on the structure relaxed from parallel spins. With the two compared states relaxed and with the full k-points, the best other state lies 0.3 meV per magnetic atom higher. The atoms that count as magnetic here are half of the Sc and all of the Hf."]}}